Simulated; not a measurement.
{"formula": "Na2In2GeSe6", "space_group": "Cc", "property": "the gap in a hybrid whose share of exact exchange follows the crystal's screening", "method": {"name": "a dielectric-dependent hybrid, starting from the crystal as relaxed in r²SCAN+rVV10", "program": "dft", "run_in": "DD-r²SCANH with spin–orbit coupling", "in_general": "DD-r²SCANH is r²SCAN with a share 1/ε∞ of exact exchange at every range. Elements beyond Ni bring spin–orbit coupling, except beside some lanthanides. Zero-point motion, narrowing wide gaps by up to 1 eV, is omitted. Allowing for both, over 39 solids (Riemelmoser et al., 2026, Nat. Commun. 17, 8323) its mean error was 0.1 eV for gaps under 4.5 eV and 0.4 above. HSE06 rivals it only below 2 eV. The DFT code gives the permittivity and the levels, and our own scripts find the band edges among them.", "caveats": ["This hybrid has no fitted number, but its authors chose r²SCAN as its base by agreement with measured band gaps, and this crystal may have been among those compared."]}, "structure": {"cell": {"a": 12.725, "b": 8.096, "c": 12.822, "beta": 108.9}, "sites": [["Na", "4a", 0, 0.0763, 0], ["Na", "4a", 0.2184, 0.3052, 0.67], ["In", "4a", 0.0364, 0.4209, 0.3135], ["In", "4a", 0.3513, 0.0644, 0.0087], ["Ge", "4a", 0.2903, 0.226, 0.2551], ["Se", "4a", 0.0185, 0.2758, 0.4854], ["Se", "4a", 0.2103, 0.0038, 0.8112], ["Se", "4a", 0.213, 0.2578, 0.0636], ["Se", "4a", 0.25, 0.4603, 0.3461], ["Se", "4a", 0.4143, 0.2005, 0.6268], ["Se", "4a", 0.4847, 0.235, 0.2999]], "relaxed_in": "r²SCAN+rVV10", "starting_structure": "a measured one from the Crystallography Open Database"}, "values": {"band_gap_by_DD-r²SCANH_in_eV": 2.84, "excess_of_the_least_direct_gap_over_the_band_gap_by_DD-r²SCANH_in_eV": 0, "electronic_permittivity_by_r²SCAN": 5.28}, "notes_on_the_results": {"notes": ["The DFT code calculated the crystal as relaxed in r²SCAN+rVV10, with no atom moved, in the dielectric-dependent hybrid DD-r²SCANH, which here is r²SCAN with 18.9% exact exchange at every range.", "That share is the inverse of the electronic permittivity, which by perturbation theory in r²SCAN is 5.28, the mean of the principal values 4.79, 5.33 and 5.73.", "Band gap in DD-r²SCANH, with spin–orbit coupling: 2.84 eV, direct, at Γ. Without the coupling the band gap is 2.92 eV. The change that the coupling makes was found on a coarser k-mesh."]}, "run_times": {"this_calculation": ["r²SCAN DFPT permittivity and Born charges with their ground state (22 atoms, 30 k-points, 75-point k-mesh for the density and further k-points of its own for the field's response): 3.0 min on 16 vCPUs (AMD EPYC).", "r²SCAN-based global hybrid single point with band energies (22 atoms, 18 k-points, bands at 5 k-points): 2.2 min on 32 vCPUs (AMD EPYC).", "r²SCAN-based global hybrid single point with band energies (22 atoms, 9 k-points, bands at 6 k-points): 3.1 min on 16 vCPUs (AMD EPYC).", "r²SCAN+SOC single point with band energies (22 atoms, 15 k-points, with a search for the band edges over many further k-points): 59 s on 16 vCPUs (AMD EPYC).", "r²SCAN-based global hybrid+SOC single point with band energies (22 atoms, 9 k-points, bands at 2 k-points): 21 min on 8 vCPUs (AMD EPYC).", "Together these used 6.0 vCPU-hours."]}}